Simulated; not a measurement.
{"formula": "FrV(SO4)2", "space_group": "P-3", "property": "refractive index and optical absorption", "method": {"name": "r²SCAN+U by independent particles, moved to HSE06's gap, without excitons, local fields, phonons or spin–orbit coupling", "program": "dft", "known_error": "We have no test on magnets, and in our tests on 54 other crystals with direct gaps over 1.2 eV, it missed the refractive index measured below the gap by 3% on average."}, "notes": ["In a magnet one shift for all transitions is crude, and those within an ion's own shell, which colour many such crystals, are missing.", "The onsets share the error of HSE06's gap. In our tests on seven magnetic oxides of Ti or V, HSE06's gap was 0.9 to 2.2 eV wider than the measured one.", "The remaining notes are on the crystal's structure and ground state.", "Nearly all the compounds of Fr from which the hull is built are copies of like elements' compounds, so a missing competing phase is likelier than usual.", "In our tests on oxides, the gap in r²SCAN with a U missed measured ones by 0.5 eV on average, and was about as often too wide as too narrow.", "r²SCAN+U can choose the wrong magnetic order, or give one to a crystal that really has none."], "caution": "Some of these results are doubtful; see the notes after them.", "structure": {"cell": {"a": 4.91, "c": 9.076}, "sites": [["Fr", "1a", 0, 0, 0], ["V", "1b", 0, 0, 0.5], ["S", "2d", "1/3", "2/3", 0.3156], ["O", "2d", "1/3", "2/3", 0.1554], ["O", "6g", 0.0726, 0.3618, 0.3704]], "relaxed_in": "r²SCAN+U (U = 1 eV on V)", "starting_structure": "a guess, made by putting other elements into another crystal's structure, with its cell estimated from like compounds, by learned potentials and a fit to DFT's volumes"}, "values": {"refractive_index_at_long_wavelengths": 1.65, "electronic_permittivity": 2.72, "refractive_index_at_589_nm": 1.67, "refractive_index_at_589_nm_by_polarisation": {"across c": 1.68, "along c": 1.66}, "birefringence_at_long_wavelengths": 0.008, "birefringence_at_589_nm": 0.011, "abbe_number": 41, "onset_of_direct_absorption_at_1_per_μm_eV": 3.47, "onset_above_band_gap_eV": 0.25, "onset_of_direct_absorption_at_10_per_μm_eV": 5.02, "direct_absorption_at_589_nm_per_μm": 0, "efficiency_of_an_ideal_solar_cell_0.5_μm_thick_by_direct_absorption_percent": 0.9}, "ground_state": {"method": "r²SCAN+U", "program": "dft", "energy_above_hull_meV_per_atom": 0, "magnetic_order": "ferromagnetic", "kind_of_order_is_decided_in_this_method": false}, "notes_on_the_results": {"notes": ["Every transition is moved up by 1.67 eV, which makes the least direct gap 3.45 eV, as in HSE06. The band gap in HSE06 is 3.22 eV, and without phonons nothing is absorbed between the two.", "The transition across r²SCAN+U's least direct gap, at L, is forbidden or nearly so: its Kane energy 2|p|²/m is under 0.01 eV. No transition at that point up to 3.0 eV higher has a mean Kane energy of 1 eV.", "Some polarisation reaches 1 per μm at 3.46 eV, but from 3.84 to 4.83 eV none does, and only at 4.90 eV do they all. By axis, it is first reached at 3.46 eV across c and 4.90 eV along c. In between, the strongest absorption falls back to 0.00 per μm, at 4.03 eV.", "Up to 10 eV, the mean ε₂, smoothed by 0.1 eV, has 7 peaks, of which the lowest in energy and the most prominent are 1.6 at 5.1 eV, 1.1 at 6.4 eV, 1.4 at 8.0 eV and 1.5 at 8.8 eV.", "A weaker band lies below the main absorption, and the onset at 1 per μm may be either's.", "The remaining notes are on the crystal's structure and ground state.", "The magnetic order is undecided, since the lowest states are too close to rank with confidence."]}, "run_times": {"this_property": ["HSE06 single point with band energies (12 atoms, 48 k-points, bands at 2 k-points, spin-polarised): 40 s on 16 vCPUs (Intel Xeon).", "r²SCAN+U single point with independent-particle optics, 2 runs (12 atoms, 256 k-points, spin-polarised): 23 s (1 k-point for the optics, 24 empty bands) and 1.9 min (45 empty bands, k·p interpolation between the k-points) on 16 vCPUs.", "Together these used 47 vCPU-minutes."]}}